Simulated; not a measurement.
{"formula": "Sr5Cr5O14", "space_group": "R-3m", "property": "relaxed structure and formation energy", "method": {"name": "r²SCAN+U (U = 1 eV on Cr)", "program": "dft", "known_error": "On oxides and halides with a U in our tests, it missed measured formation enthalpies by 0.03 eV per atom and volumes by 1% on average. Its competing phases and elements may have used one too. Put on one zero, their energies agreed within 0.13 meV per atom in nine of ten, but about one magnetic run in fifty ended in another state."}, "notes": ["A learned potential took the relaxation's first steps, and DFT finished it. No distortion of lower symmetry was looked for, except any that an order of spins or orbitals brings, so the crystal may be unstable against one.", "The hull is built from a list of measured and predicted phases of these elements, in the same method. Most of those were relaxed by a learned potential and then loosely by DFT, which in a few left the potential's cell as it was.", "The energies of the metals with a U, and of O₂, F₂ and Cl₂, each have a shift that is fitted to measured formation enthalpies.", "The states at the Fermi level are averaged over about 0.1 eV.", "A label such as Sr1 counts that element's sites, in the structure's order.", "The formation energy is relative to fcc Sr (ferromagnetic in r²SCAN, unlike the real metal; the moments lower that metal by about 8 meV per Sr atom), Cr's fitted energy and O₂'s fitted energy.", "Our list of phases has no other structure of this formula, so none was compared.", "r²SCAN+U can choose the wrong magnetic order, or give one to a crystal that really has none."], "caution": "Some of these results are doubtful; see the notes after them.", "values": {"formation_energy_eV_per_atom": -2.684, "energy_above_hull_meV_per_atom": 19, "band_gap_eV": 0.0, "states_at_fermi_level_per_eV_per_atom": 0.39, "unenhanced_sommerfeld_coefficient_mJ_per_K2_per_mol_of_atoms": 0.92, "density_g_per_cm3": 5.07, "volume_Å3_per_atom": 12.58, "magnetic_order": "ferrimagnetic", "kind_of_order_is_decided_in_this_method": false, "net_moment_μB_per_formula_unit": 0.0, "dimensions_of_bonding": 3, "is_polar": false, "nearest_neighbours_Å": {"Cr–O": 1.69, "Sr–O": 2.45}, "neighbours": {"Sr1": "12 O (6 at 2.68 and 6 at 3.18 Å) [distorted SrO₁₂ icosahedron]", "Sr2": "12 O (3 at 2.60, 6 at 2.76 and 3 at 3.12 Å) [SrO₁₂ cuboctahedron]", "Sr3": "10 O (1 at 2.45, 3 at 2.52 and 6 at 2.79 Å)", "Cr1 and Cr2": "6 O at 1.92 to 2.05 Å [CrO₆ octahedron, angles 83 to 93°]", "Cr3": "4 O (1 at 1.69 and 3 at 1.75 Å) [CrO₄ tetrahedron, angles 106 to 113°]", "O1": "1 Cr at 1.69 Å and 4 Sr (1 at 2.45 and 3 at 3.18 Å)", "O2": "2 Cr at 1.75 and 2.05 Å (163° apart) and 4 Sr (1 at 2.68, 2 at 2.79 and 1 at 3.12 Å)", "O3": "2 Cr at 1.92 and 1.97 Å (178° apart) and 4 Sr (1 at 2.52, 1 at 2.60 and 2 at 2.76 Å)"}, "shortest_distances_of_other_pairs_Å": {"Sr–Cr": 3.12, "Sr–Sr": 3.66, "Cr–Cr": 3.76}, "lowest_mixture_of_other_formulas": [{"formula": "SrCr2O4", "space_group": "Pmmn", "share_of_atoms": 0.438, "formation_energy_eV_per_atom": -2.66, "structure_is_from": "the Materials Project"}, {"formula": "Sr2CrO4", "space_group": "Pna2_1", "share_of_atoms": 0.292, "formation_energy_eV_per_atom": -2.801, "structure_is_from": "the Materials Project"}, {"formula": "Sr3Cr2O8", "space_group": "C2", "share_of_atoms": 0.271, "formation_energy_eV_per_atom": -2.668, "structure_is_from": "the Materials Project"}], "energy_above_that_mixture_meV_per_atom": 19}, "structure": {"cell": {"a": 5.503, "c": 34.543}, "sites": [["Sr", "3a", 0, 0, 0], ["Sr", "6c", 0, 0, 0.1929], ["Sr", "6c", 0, 0, 0.4098], ["Cr", "3b", 0, 0, 0.5], ["Cr", "6c", 0, 0, 0.1015], ["Cr", "6c", 0, 0, 0.2901], ["O", "6c", 0, 0, 0.3389], ["O", "18h", 0.1643, 0.8357, 0.9369], ["O", "18h", 0.1663, 0.8337, 0.133]], "relaxed_in": "r²SCAN+U (U = 1 eV on Cr)", "before_relaxation": {"source": "a calculated one from the Materials Cloud three-dimensional crystals database, as copied in the data set Massive Atomic Diversity", "space_group": "R-3m", "cell": {"a": 5.444, "c": 34.264}, "sites": [["Sr", "3a", 0, 0, 0], ["Sr", "6c", 0, 0, 0.1926], ["Sr", "6c", 0, 0, 0.4099], ["Cr", "3b", 0, 0, 0.5], ["Cr", "6c", 0, 0, 0.1006], ["Cr", "6c", 0, 0, 0.2899], ["O", "6c", 0, 0, 0.3389], ["O", "18h", 0.1628, 0.8372, 0.9366], ["O", "18h", 0.1653, 0.8347, 0.1326]]}}, "notes_on_the_results": {"notes": ["Another order lies about as low in the rougher runs, and the net moment is small, so the kind of order isn't decided.", "Through its 12 O, Sr1 shares faces with 6 Sr and 2 Cr, edges with 6 Sr and 6 Cr, and corners with 6 Sr. Through its 12 O, Sr2 shares faces with 6 Sr and 8 Cr, and corners with 12 Sr. Through its 10 O, Sr3 shares faces with 6 Sr and 4 Cr, edges with 3 Cr, and corners with 9 Sr and 1 Cr. Through their 6 O, Cr1 and Cr2 each share faces with 8 Sr, and corners with 6 Cr (Cr–O–Cr 163 to 178°). Through its 4 O, Cr3 shares a face with 1 Sr, edges with 6 Sr, and corners with 1 Sr and 3 Cr (Cr–O–Cr 163°).", "Occupations of the d shells' natural orbitals, out of 1 for each spin, with U = 1 eV on Cr: Cr1, majority 0.95, 0.93 × 2, 0.32 × 2 and minority 0.25 × 2, 0.14 × 3; Cr2, majority 0.98 × 3, 0.29 × 2 and minority 0.23 × 2, 0.13 × 3; Cr3, majority 0.89 × 2, 0.40, 0.37 × 2 and minority 0.33 × 3, 0.24 × 2.", "The electrons with a U may settle in several states, and this is the lowest that a search found in this cell.", "Its Fermi level lies about 0.1 eV below a gap of about 1.8 eV, with 1 hole between them for every 24 atoms. A functional without exact exchange, or a high symmetry, can spread out a carrier that the real crystal traps.", "The crystal comes out as a metal with its U, which suits insulators: a U favours moments, and an order of charges or orbitals that would open a gap can be missed."]}, "run_times": {"relaxation_and_ground_state": ["The learned potential PET-OMat, first guess at the structure, which DFT may not use (24 atoms): 12 s on 4 vCPUs (AMD EPYC).", "r²SCAN+U single point, 23 runs: from 9 s (24 atoms, 25 k-points, spin-polarised, light settings) to 94 s (48 atoms, 196 k-points, spin-polarised) on 4 vCPUs, summing to 15 min.", "r²SCAN+U single point, 19 runs (spin-polarised): from 8 s (24 atoms, 100 k-points, light settings) to 38 s (48 atoms, 64 k-points, light settings) on 16 vCPUs, summing to 4.9 min.", "r²SCAN+U search for the lowest filling of the orbitals, 2 runs (24 atoms, 16 k-points, spin-polarised, light settings): 14 s to 4.2 min each on 4 vCPUs.", "r²SCAN+U relaxation (24 atoms, 196 k-points, spin-polarised, 7 steps): 2.2 min on 4 vCPUs (Intel Xeon Platinum 8488C).", "r²SCAN+U relaxation, 2 runs (spin-polarised, 6 steps): 30 s (24 atoms, 196 k-points) and 55 s (48 atoms, 100 k-points) on 16 vCPUs.", "r²SCAN+U single point (48 atoms, 49 k-points, spin-polarised, light settings): 55 s on 4 vCPUs (Intel Xeon 6975P-C).", "r²SCAN+U single point, 3 runs (24 atoms, 100 k-points, spin-polarised, light settings): 23 s each on 16 vCPUs (AMD EPYC), summing to 69 s.", "r²SCAN+U single point with band energies, 3 runs (24 atoms, 392 k-points, spin-polarised): from 21 s (bands at 19 k-points) to 38 s (bands at 94 k-points) on 16 vCPUs (AMD EPYC), summing to 85 s.", "Together these used 3.9 vCPU-hours."]}}